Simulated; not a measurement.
{"formula": "K2SmTmTe4", "space_group": "P2/m", "property": "refractive index and optical absorption", "method": {"name": "r²SCAN+rVV10 by independent particles, moved to HSE06's gap, without excitons, local fields, phonons or spin–orbit coupling", "program": "our DFT code", "known_error": "We have no test with 4f electrons held in the core, and in our tests on 54 other crystals with direct gaps over 1.2 eV, it missed the refractive index measured below the gap by 3% on average."}, "notes": ["If p, d or f levels of Te form a band edge, spin–orbit coupling mixes them, which can brighten a weak or forbidden transition, though not one that parity forbids, and can shrink the spread between polarisations. The 4f electrons of Sm and Tm are held in the core, so every transition from or to them is missing, and the real crystal can absorb light below these onsets.", "The onsets share the error of HSE06's gap. In our tests on six semiconductors with 4f electrons in the core, HSE06's gap was narrower than the measured one, mostly an edge of absorption, by 0.35 eV on average and by up to 0.6.", "The remaining notes are on the crystal's structure and ground state.", "Sm and Tm are calculated as trivalent, with their 4f electrons held in the core, so those moments and levels are left out. Their PAW files are pslibrary's, regenerated with an added f projector that was set by agreement with VASP.", "Sm's empty 4f level may really lie below the conduction band, and narrow the gap. Tm's empty 4f level may really lie below the conduction band, and narrow the gap.", "The gap in r²SCAN+rVV10 is typically 20 to 30% too narrow, by our tests.", "With spin–orbit coupling a gap in r²SCAN+rVV10 is usually too narrow, so it needn't be nearer the real one than the gap without.", "The ground state's values with spin–orbit coupling are our DFT code's without it, plus the changes that VASP finds in r²SCAN, since our DFT code can't add it with our PAW files that hold 4f electrons in the core."], "caution": "Some of these results are doubtful; see the notes after them.", "structure": {"cell": {"a": 7.742, "b": 4.467, "c": 8.503, "beta": 107.65}, "sites": [["K", "1a", 0, 0, 0], ["K", "1e", 0.5, 0.5, 0], ["Sm", "1f", 0, 0.5, 0.5], ["Tm", "1g", 0.5, 0, 0.5], ["Te", "2m", 0.2449, 0, 0.7139], ["Te", "2n", 0.27, 0.5, 0.2898]], "relaxed_in": "r²SCAN+rVV10", "starting_structure": "a calculated one from the Alexandria database"}, "values": {"refractive_index_at_long_wavelengths": 2.51, "electronic_permittivity": 6.29, "refractive_index_at_589_nm": 2.82, "refractive_index_at_589_nm_by_polarisation": {"perpendicular to the ab plane": 2.59, "along a": 2.93, "along b": 2.93}, "birefringence_at_long_wavelengths": 0.181, "birefringence_at_589_nm": 0.335, "abbe_number": null, "onset_of_direct_absorption_at_1_per_μm_eV": 2.74, "onset_above_band_gap_eV": 0.86, "onset_of_direct_absorption_at_10_per_μm_eV": 2.89, "direct_absorption_at_589_nm_per_μm": 0.12, "efficiency_of_an_ideal_solar_cell_0.5_μm_thick_by_direct_absorption_percent": 9.0}, "ground_state": {"method": "r²SCAN+rVV10", "program": "our DFT code", "energy_above_hull_meV_per_atom": 3, "magnetic_order_without_4f_moments": "none"}, "notes_on_the_results": {"notes": ["Every transition is moved up by 0.36 eV, which makes the least direct gap 1.88 eV, as in HSE06. That is also its band gap, to within 0.02 eV.", "The transition across r²SCAN+rVV10's least direct gap, at Γ, is weak: its Kane energy 2|p|²/m is 0.07 eV, as a mean over polarisations. That is summed over the 2 transitions within about 0.03 eV of the lowest. The first transition at that point whose mean Kane energy is 1 eV or more lies 0.97 eV higher.", "Direct absorption that is under 1 per μm, but can still matter in a thick piece, begins at the least direct gap of 1.88 eV.", "Some polarisation reaches 1 per μm at 2.57 eV, and at 2.87 eV all of them do, a spread of 0.30 eV. The first polarisation lies along b and the last nearly perpendicular to the ab plane, 90° apart.", "Up to 9 eV, the mean ε₂, smoothed by 0.1 eV, has peaks of 12 at 3.2 eV, 9.4 at 5.4 eV and 8.9 at 6.4 eV.", "Light of 589 nm lies above the direct gap, so the index there is the real part of a complex one, which we haven't tested and which can change fast with the wavelength. The mean index rises by 0.3851 from 656 to 486 nm, for an Abbe number of 4.7, which doesn't count, since the crystal absorbs at or near those wavelengths.", "Sunlight (AM1.5G) offers 17.6 mA/cm² above the band gap of 1.87 eV, of which a film 500 nm thick on a mirror, with no reflection at its front, absorbs 6.3. With only the radiative loss of a perfect absorber with that gap, a film's efficiency would be 9.0%.", "Spin–orbit coupling, which is left out, narrows the least direct gap by an estimated 0.30 eV, and may move the onsets by as much. The absorption at 589 nm could then be much stronger. A solar cell's efficiency could be far from this one.", "The remaining notes are on the crystal's structure and ground state.", "The ground state's band edges weren't searched for again with spin–orbit coupling, so its gap with that may be too wide."]}, "run_times": {"this_property": ["Our DFT code, HSE06 single point with band energies (8 atoms, 45 k-points, bands at 4 k-points): 5.4 min on 16 vCPUs (Intel Xeon).", "Our DFT code, r²SCAN+rVV10 single point with independent-particle optics (8 atoms, 60 k-points, 30-point k-mesh for the optics, 111 bands, k·p interpolation between the k-points): 88 s on 4 vCPUs (Intel Xeon).", "Our DFT code, r²SCAN+rVV10 single point with independent-particle optics (8 atoms, 60 k-points, 1 k-point for the optics, 27 empty bands): 35 s on 4 vCPUs (Intel Xeon).", "Together these used 95 vCPU-minutes."]}}